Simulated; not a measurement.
{"defect": "La in place of Al", "place": "9.1 Å from the electrode's outer plane at interface 2, in the amorphous Al₂O₃", "stack": "amorphous Al₂O₃ between Mo(110) electrodes with 6.2 more O per nm²", "series": ["La in place of the oxide's cation, in a stack of amorphous Al₂O₃ between Mo(110) electrodes with 6.2 more O per nm², by its depth", "Impurities in place of the oxide's cation in the middle of the oxide, in a stack of amorphous Al₂O₃ between Mo(110) electrodes with 6.2 more O per nm², by the element", "La in place of the oxide's cation in the middle of the oxide, for amorphous Al₂O₃ between electrodes, by the electrode"], "model": "The clean cell has 259 atoms and an area of 112 Å², with sides of 10.3 and 10.9 Å. It repeats the electrode and the oxide with no vacuum, so it's a shorted capacitor with two interfaces, whose outer planes of metal are 19.3 Å apart. The electrode is 5 atomic planes of bcc Mo(110). It has r²SCAN's lattice. The oxide has 7 O atoms beyond its formula for each interface. So thin a glass lies partly in layers along the electrodes. The learned potential PET-MAD melted the oxide and cooled it over 19 ps to its bulk's density, with springs that kept the electrode whole and the layers from mixing. r²SCAN took one of 3 such stacks, in which less space charge was frozen than in the lowest, tried 14 local disturbances on it (none of the last round lowered it by over 0.06 eV), and relaxed its atoms and period. It is one model, and a real interface has many structures. A barrier comes from a straight line through the oxide's inner potentials, extended towards the metal, though in a glass they can bend. ", "method": "Plane-wave PAW DFT, with waves that fade out about a cutoff of 510 eV and end at 561, a shifted 2×2×1 k-mesh and 0.2 eV of Gaussian smearing, extrapolated to none. The meta-GGA r²SCAN and the screened hybrid HSE06 each relaxed all the atoms, and the meta-GGA LAK is a single point on r²SCAN's structures. Each functional's last run had a search for lower electronic states, and a free spin unless a note says otherwise. A hybrid gives the oxide the widest gap of these, and is the least suited to the metal. The learned potential PET-MAD relaxed 13 starts at this site. r²SCAN relaxed 4 of the resulting forms, and then the lowest with its ions moved as for a higher and a lower charge. HSE06 began from r²SCAN's lowest, from any near rival of another charge, and with those moves if a level lay near the Fermi level. Before r²SCAN's lowest form was chosen, another learned potential relaxed 64 distortions of the best so far, which gave no new form to try. The lattice is the clean stack's. Every formation energy includes r²SCAN's step to a 4×4×1 mesh, which is +0.04 eV. The oxide's band edges are its bulk's in the same functional, lined up by the potential at its inner atoms. A glass's lie in the tails of its bands. The cell is neutral, so any charge on the defect comes from the electrodes, whose Fermi level sets it. Every value is for this cell's 8.9 × 10¹³ defects per cm², with no correction to a lone defect. Inside the oxide that density favours smaller charges, lowers a positive defect's levels and raises a negative one's. No value has vibrations or temperature.", "known_errors": "Against 10 measured barriers for electrons, in stacks with stoichiometric interfaces, HSE06 was 1.34 eV off on average (42% of their size), mostly too low. That failed our check, as it did no better between like cases than predicting no change. Against 8 measured barriers for electrons, in stacks with oxidised interfaces, HSE06 was 0.80 eV off on average (25% of their size), mostly too low. That failed our check, as it did no better between like cases than predicting no change. A defect's shift of the barrier had the measured sign in 9 of 9 cases in HSE06, as a median over sites, though 7 of those medians were under 0.1 eV. No formation energy or size of a shift was checked. Where this model's barriers differ from a real gate's, a defect inside the oxide can take another charge there, and its energy differs by about its charge times that. In r²SCAN, doubling the cell's area (at one k-point) lowered the formation energies of charged defects inside the oxide by 0.07 to 0.21 eV in HfO₂ (four cases, averaging 3.5% of their mean size) and by 0.4 to 0.5 eV in SiO₂ (three, 23%). It moved two in amorphous Al₂O₃ by −0.1 and +0.7 eV, the second of which had rebuilt the small cell's glass, and two at an interface by up to 0.06 eV. A harder search, from other random starts, agreed within 0.02 eV in 22 of 23 sampled cases, and lowered one O vacancy in a glass by 1.4 eV (23%). Both used only PET-MAD. Further starts from another learned potential lowered 5 of 50 cases by over 0.1 eV, by a median of 0.4 eV (19%) and up to 4.8, and the method says whether this case had those. No search annealed, so a lower form can still be missed, above all in a glass.", "notes": ["In HSE06 the bonding also changed over 5 Å from the defect (Mo4–O156, Mo80–O165 and O86–Al116), which is particular to this model, and the bands' shifts include that dipole."], "conventions": "A formation energy exchanges atoms with double hcp La and fcc Al. A solid element has its r²SCAN structure and no spin, and a hybrid's energy for a metal is a doubtful zero. Edges and peaks count from the Fermi level, and the near atoms' places from the defect, with z rising through the oxide from interface 1 to 2. The barrier runs from the Fermi level to the oxide's conduction edge, and HSE06's is for its own relaxed stack. The bands' shift fades towards a far electrode because the two are shorted. A peak is one in the density of Kohn–Sham states on the oxide's atoms near the defect, between −5 and +2.8 eV, and isn't a charge transition level. An orbital of both spins that lay wholly on those atoms would count as two states. The defect's charge state counts from the clean site, and is inferred from the count of electrons, the spin and the electrode's gain of Bader electrons, where those agree. Other charge states are given if they were found within 0.7 eV in r²SCAN, or 0.35 in HSE06. The electrode's gain is a tenth to four fifths of the charge, since the oxide's polarisation offsets part of it, and its outer layer can take part.", "the_site_in_the_clean_stack_in_r²SCAN": [{"atom": "Al119", "bonds_angstrom": ["O 1.71", "O 1.77", "O 1.77", "O 1.79"], "bader_charge": 2.57}], "inferred_charge_state": {"HSE06": "0", "LAK": "0", "r²SCAN": "0"}, "electron_barrier_of_the_clean_interface_eV": {"HSE06": 1.6, "LAK": 1.44, "r²SCAN": 1.4}, "agreement_of_the_functionals": {"formation_energy": "the same sign in all, with a spread of 0.28 eV, or 22% of its mean size"}, "relaxed_structure": {"HSE06": {"bonds_angstrom": {"La260": {"O208": 2.3, "O219": 2.33, "O244": 2.43, "O240": 2.46, "O137": 2.56, "O139": 2.57, "O117": 2.66, "O232": 2.77}}, "new_bonds_between_host_atoms_angstrom": {"O82–Al84": 1.86, "Al84–O208": 1.99, "O104–Al125": 1.84, "O104–Al192": 1.96, "Al136–O155": 2.06, "O138–Al170": 1.86, "Al186–O212": 1.92}, "broken_bonds_angstrom": {"Mo4–O156": 3.0, "Mo80–O165": 2.86, "Al84–O104": 2.76, "O86–Al116": 2.38, "Al110–O212": 2.62, "O155–Al204": 2.46, "Al170–O244": 2.55, "Al194–O240": 3.45}, "largest_move_of_a_host_atom_angstrom": {"within 5 Å": 1.34, "beyond": 0.67}, "near_atoms_angstrom": {"La260": [0.0, 0.0, 0.0], "O208": [0.12, -0.7, 2.19], "O219": [-1.4, -0.33, -1.83], "O244": [-1.02, 1.71, 1.4], "O240": [1.41, 1.71, -1.08], "O137": [0.02, -2.56, -0.15], "O139": [1.21, -0.88, -2.09], "O117": [2.27, -1.35, 0.3], "O232": [2.21, 0.83, 1.45], "Al132": [1.52, -2.35, -1.02], "Al170": [0.85, 0.86, 2.91], "Al183": [-2.1, 2.4, 0.17], "Al228": [1.87, -1.49, 2.13], "Al199": [2.12, 0.64, -2.32], "Al204": [-0.37, -0.65, -3.25], "Al207": [-3.07, -0.13, -1.41], "O102": [-3.22, 1.08, -0.11]}}, "r²SCAN": {"bonds_angstrom": {"La260": {"O208": 2.31, "O219": 2.32, "O244": 2.45, "O240": 2.48, "O139": 2.57, "O137": 2.57, "O117": 2.69, "O232": 2.77}}, "new_bonds_between_host_atoms_angstrom": {"O82–Al84": 1.89, "Al84–O208": 1.97, "O104–Al125": 1.86, "O104–Al192": 2.01, "Al136–O155": 2.06, "O138–Al170": 1.85, "Al186–O212": 2.02}, "broken_bonds_angstrom": {"Al84–O104": 2.66, "O155–Al204": 2.46, "Al170–O244": 2.48, "Al194–O240": 3.37}, "largest_move_of_a_host_atom_angstrom": {"within 5 Å": 1.3, "beyond": 0.66}}}, "other_minima_without_the_electronic_search": {"r²SCAN": [{"eV_higher": 0.2, "bonded_to": "seven O"}, {"eV_higher": 0.48, "bonded_to": "seven O"}]}, "electrons": {"HSE06": {"oxide_edges_nearest_the_defect_in_the_clean_stack_eV": {"valence": -3.8, "conduction": 1.64}, "those_edges_as_the_layer_of_defects_shifts_them_eV": {"valence": -3.66, "conduction": 1.77}, "peaks_that_it_adds_in_that_gap": "none found", "bader_electrons_gained_by_the_electrode": 0.05, "bader_charges": {"La260": 2.19, "O208": -1.64, "O219": -1.63, "O244": -1.66, "O240": -1.65, "O137": -1.65, "O139": -1.7}, "their_changes_from_the_clean_stack": {"O208": 0.07, "O219": 0.09, "O244": 0.06, "O240": 0.05, "O137": 0.07, "O139": 0.02}, "spin_on_the_near_atoms_muB": 0.0, "shift_of_the_oxide's_bands_eV_by_distance_from_that_interface": {"4 Å": 0.22, "6 Å": 0.29, "10 Å": 0.08, "13 Å": -0.13, "16 Å": 0.0}}, "LAK": {"oxide_edges_nearest_the_defect_in_the_clean_stack_eV": {"valence": -3.01, "conduction": 1.47}, "those_edges_as_the_layer_of_defects_shifts_them_eV": {"valence": -3.11, "conduction": 1.37}, "peaks_that_it_adds_in_that_gap": "none found", "bader_electrons_gained_by_the_electrode": 0.03, "bader_charges": {"La260": 2.16, "O208": -1.64, "O219": -1.64, "O244": -1.67, "O240": -1.66, "O139": -1.7, "O137": -1.65}, "their_changes_from_the_clean_stack": {"O208": 0.08, "O219": 0.1, "O244": 0.06, "O240": 0.06, "O139": 0.03, "O137": 0.07}, "spin_on_the_near_atoms_muB": 0.0, "shift_of_the_oxide's_bands_eV_by_distance_from_that_interface": {"4 Å": 0.14, "6 Å": 0.19, "10 Å": -0.1, "13 Å": -0.22, "16 Å": -0.04}}, "r²SCAN": {"oxide_edges_nearest_the_defect_in_the_clean_stack_eV": {"valence": -2.95, "conduction": 1.42}, "those_edges_as_the_layer_of_defects_shifts_them_eV": {"valence": -3.04, "conduction": 1.33}, "peaks_that_it_adds_in_that_gap": "none found", "bader_electrons_gained_by_the_electrode": 0.03, "bader_charges": {"La260": 2.14, "O208": -1.64, "O219": -1.63, "O244": -1.66, "O240": -1.64, "O139": -1.7, "O137": -1.64}, "their_changes_from_the_clean_stack": {"O208": 0.08, "O219": 0.1, "O244": 0.07, "O240": 0.06, "O139": 0.03, "O137": 0.08}, "spin_on_the_near_atoms_muB": 0.0, "shift_of_the_oxide's_bands_eV_by_distance_from_that_interface": {"4 Å": 0.14, "6 Å": 0.19, "10 Å": -0.1, "13 Å": -0.22, "16 Å": -0.04}}}, "run_times": ["search of the defect's forms with the learned potential PET-MAD (259 atoms): 416 s on 16 vCPUs (AMD EPYC).", "relaxation with r²SCAN, 8 runs (259 atoms): 69 to 873 s each on 16 vCPUs (AMD EPYC).", "single point with r²SCAN, 4 runs (259 atoms): 315 to 1,421 s each on 16 vCPUs (AMD EPYC).", "relaxations with a learned potential, and not DFT (259 atoms): 11 s on one shared H100.", "single point with HSE06 (259 atoms): 155 s on one H200.", "relaxation with HSE06 (259 atoms): 38 s on one H100.", "single point with HSE06, 2 runs (259 atoms): 148 to 184 s each on one H100.", "relaxation with HSE06, 2 runs (259 atoms): 32 to 59 s each on one H200.", "single point with LAK, 2 runs (259 atoms): 894 to 1,953 s each on 16 vCPUs (AMD EPYC)."]}